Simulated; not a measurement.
{"formula": "Na2UPuBr8", "space_group": "P2/m", "property": "effective masses", "method": {"name": "r²SCAN+U without spin–orbit coupling or phonons, as the bare bands' conductivity masses, averaged over each edge's carriers at 300 K", "program": "The DFT code and BoltzTraP2 26.3.1"}, "notes": ["A carrier's mass is the harmonic mean over directions.", "The distance to the next band is the least at one k-point, among the states within 0.1 eV of the edge.", "A density-of-states mass is that of one band with both spins which would hold as many carriers.", "The moments are held in their order, which a real crystal may have lost at 300 K. Another order, even of nearly the same energy, can halve or double a heavy mass.", "Values are capped at 50 mₑ. A heavier mass is only rough, and the interpolation's noise can make it far too light.", "These masses can depend strongly on the U, and with the same U two codes differed by a quarter in one of our tests. Real carriers in such a crystal may hop as small polarons, which are left out.", "In reality an actinide's 5f bands are much changed by spin–orbit coupling and by correlation, which are left out, so the figures for any edge that is made of them are only a rough guide.", "Coordinates of k are in the reciprocal axes of the conventional cell.", "The remaining notes are on the crystal's structure and ground state.", "A partly filled 5f shell has several states in r²SCAN, and a calculation can end in one that is up to 0.1 eV per atom above the lowest, with another gap and another ranking of the magnetic orders.", "The ground state's moments on uranium and plutonium are the spins alone, without the orbital moments that spin–orbit coupling brings. The real moments on uranium and plutonium, and their order, may be quite different, or they may vanish.", "r²SCAN puts the filled 5f levels of plutonium too high and the empty ones too low, so the real gap may be much wider than r²SCAN's, as it was by 1.5 to 2 eV in our tests of three dioxides.", "r²SCAN+U can choose the wrong magnetic order, or give one to a crystal that really has none."], "caution": "Some of these results are doubtful; see the notes after them.", "values": {"electron_mass_mₑ": "over 50", "electron_masses_by_direction_mₑ": {"along b": "over 50", "at 5° from c": "over 50", "at 5° from the normal to the bc plane": "over 50"}, "electron_density_of_states_mass_mₑ": 15, "effective_density_of_conduction_states_at_300_K_per_cm3": 1.4e+21, "conduction_bottom_at": "zone-boundary point k = (0.5, 0.5, 0)", "distance_to_the_next_conduction_band_of_its_spin_eV": 0.15, "distance_to_the_conduction_bottom_of_the_other_spin_eV": 1.72, "hole_mass_mₑ": "over 50", "hole_masses_by_direction_mₑ": {"along b": 28, "at 19° from the normal to the bc plane": "over 50", "at 19° from c": "over 50"}, "hole_density_of_states_mass_mₑ": 13, "effective_density_of_valence_states_at_300_K_per_cm3": 1.2e+21, "valence_top_at": "zone-boundary point k = (0.5, 0, −0.5)", "distance_to_the_next_valence_band_of_its_spin_eV": 0.0, "distance_to_the_valence_top_of_the_other_spin_eV": 2.13}, "structure": {"cell": {"a": 6.694, "b": 8.883, "c": 7.004, "beta": 92.75}, "sites": [["Na", "2i", 0, 0.2513, 0], ["U", "1g", 0.5, 0, 0.5], ["Pu", "1h", 0.5, 0.5, 0.5], ["Br", "2m", 0.2344, 0, 0.1655], ["Br", "2n", 0.2368, 0.5, 0.1712], ["Br", "4o", 0.2706, 0.2519, 0.6571]], "relaxed_in": "r²SCAN+U (U = 1 eV on uranium)", "starting_structure": "a calculated one from the Alexandria database"}, "ground_state": {"method": "r²SCAN+U", "program": "dft", "energy_above_hull_meV_per_atom": 30, "magnetic_order": "ferromagnetic", "kind_of_order_is_decided_in_this_method": false}, "notes_on_the_results": {"notes": ["Electrons, whose edge lies at the zone-boundary point k = (0.5, 0.5, 0): 85 mₑ along b, 200 at 5° from c and 970 at 5° from the normal to the bc plane, with a harmonic mean of 170. Their density-of-states mass, that of one band with both spins which would hold as many carriers as all their valleys do, is 14.9 mₑ. At the edge's own wavevector, the next band of its spin lies 0.18 eV higher. Among the states within 0.1 eV of the edge, that vertical distance falls to about 0.15 eV. The other spin's edge lies about 1.72 eV higher.", "Holes, whose edge lies at the zone-boundary point k = (0.5, 0, −0.5): 28.1 mₑ along b, 83 at 19° from the normal to the bc plane and 100 at 19° from c, with a harmonic mean of 52. Their density-of-states mass, that of one band with both spins which would hold as many carriers as all their valleys do, is 13.3 mₑ. At the edge's own wavevector, the next band of its spin lies 0.06 eV lower. Among the states within 0.1 eV of the edge, that vertical distance falls to zero. The other spin's edge lies about 2.13 eV lower.", "HSE06 puts the conduction bottom at zone-boundary point k = (0, 0.5, 0), so the electrons' masses may differ from these.", "The gap of these bands, 0.41 eV, is well under HSE06's, 1.70, so their edges may be other states than the real ones, or have other shapes.", "A check of the slopes at some points suggests that the interpolation makes the holes about 10% too heavy.", "The remaining notes are on the crystal's structure and ground state.", "The magnetic order is undecided, since the lowest states are too close to rank with confidence."], "on_the_method": {"known_error": "We have no test on magnets or on bands as narrow as its electrons' and holes', whose masses depend strongly on the functional and the U, and whose real carriers often hop as small polarons."}}, "run_times": {"this_property": ["r²SCAN+U single point with band energies, 5 runs (12 atoms, 96 k-points, spin-polarised): from 56 s (bands at 1 k-point) to 2.9 min (bands at 320 k-points) on 16 vCPUs (Intel Xeon), summing to 8.9 min.", "BoltzTraP2, band interpolation and Boltzmann transport (12 atoms, 5 bands, 48 irreducible k-points): 3 s on 4 vCPUs (AMD EPYC).", "Together these used 2.4 vCPU-hours."]}}